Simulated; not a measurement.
{"series": "Responses to fields and strains: HfO2 with n uncompensated anion vacancies, in a cell of 32 formula units, as a (001) film at +2% strain", "what_changes": "the number n", "about": "These values are gathered from the members' own records, and the series may have further members that aren't given here. A pair of members is compared in the methods that have both. The methods disagree on it if two put it in opposite orders, each by more than any stated margin, and it's otherwise too close to tell if one is within that margin. Signs are counted likewise. A percentage is null where the mean size is within the margin. Agreement between methods doesn't show that they're right.", "quantities": [{"quantity": "the polar phase's static permittivity normal to the film", "methods_and_checks": ["DFT, for one domain at 0 K, from structures that the learned potential PET-MAD proposed. Each functional has its own relaxations. Against measurements, the static permittivity of stress-free cells in r²SCAN+rVV10 had errors of −31 to +145% (8 values) in HfO2 and its alloys and −11 to +27% (6 values) in ZrO2 and its alloys."], "members": [{"member": "n = 0 (Hf32O64)", "r²SCAN+rVV10": 23.1, "r²SCAN": 24.3, "PBEsol": 24.2, "LDA": 22.4}, {"member": "n = 1 (Hf32O63)", "r²SCAN+rVV10": 23.1, "r²SCAN": 24.3, "PBEsol": 24.2, "LDA": 22.4}, {"member": "n = 2 (Hf32O62)", "r²SCAN+rVV10": 23.1, "r²SCAN": 24.2, "PBEsol": 24.1, "LDA": 22.4}], "agreement": {"margin": 0.2, "all methods": {"on_each_member's_sign": {"agree": 3, "disagree": 0}, "on_each_pair's_order": {"agree": 0, "disagree": 0, "too_close_to_tell": 3}}, "r²SCAN against r²SCAN+rVV10": {"on_each_member's_sign": {"agree": 3, "disagree": 0}, "on_each_pair's_order": {"agree": 0, "disagree": 0, "too_close_to_tell": 3}, "mean_difference": 1.17, "mean_absolute_difference_as_percent_of_the_mean_size": 5.1, "mean_absolute_difference_in_changes_between_members_as_percent_of_their_mean_size": null}, "PBEsol against r²SCAN+rVV10": {"on_each_member's_sign": {"agree": 3, "disagree": 0}, "on_each_pair's_order": {"agree": 0, "disagree": 0, "too_close_to_tell": 3}, "mean_difference": 1.07, "mean_absolute_difference_as_percent_of_the_mean_size": 4.6, "mean_absolute_difference_in_changes_between_members_as_percent_of_their_mean_size": null}, "LDA against r²SCAN+rVV10": {"on_each_member's_sign": {"agree": 3, "disagree": 0}, "on_each_pair's_order": {"agree": 0, "disagree": 0, "too_close_to_tell": 3}, "mean_difference": -0.7, "mean_absolute_difference_as_percent_of_the_mean_size": 3.0, "mean_absolute_difference_in_changes_between_members_as_percent_of_their_mean_size": null}}}, {"quantity": "the polar phase's e33, in C/m²", "methods_and_checks": ["DFT, for one domain at 0 K, from structures that the learned potential PET-MAD proposed. Each functional has its own relaxations. Signs are for an axis along the polarisation, as counted from the fluorite structure. This quantity wasn't checked against measurements in HfO2 or ZrO2."], "members": [{"member": "n = 0 (Hf32O64)", "r²SCAN+rVV10": -2.03, "r²SCAN": -2.03, "PBEsol": -1.98, "LDA": -2.03}, {"member": "n = 1 (Hf32O63)", "r²SCAN+rVV10": -2.13, "r²SCAN": -2.09, "PBEsol": -2.07, "LDA": -2.15}, {"member": "n = 2 (Hf32O62)", "r²SCAN+rVV10": -2.23, "r²SCAN": -2.14, "PBEsol": -2.17, "LDA": -2.3}], "agreement": {"margin": 0.015, "all methods": {"on_each_member's_sign": {"agree": 3, "disagree": 0}, "on_each_pair's_order": {"agree": 3, "disagree": 0}}, "r²SCAN against r²SCAN+rVV10": {"on_each_member's_sign": {"agree": 3, "disagree": 0}, "on_each_pair's_order": {"agree": 3, "disagree": 0}, "mean_difference": 0.0433, "mean_absolute_difference_as_percent_of_the_mean_size": 2.0, "mean_absolute_difference_in_changes_between_members_as_percent_of_their_mean_size": 45.0}, "PBEsol against r²SCAN+rVV10": {"on_each_member's_sign": {"agree": 3, "disagree": 0}, "on_each_pair's_order": {"agree": 3, "disagree": 0}, "mean_difference": 0.0567, "mean_absolute_difference_as_percent_of_the_mean_size": 2.7, "mean_absolute_difference_in_changes_between_members_as_percent_of_their_mean_size": 5.0}, "LDA against r²SCAN+rVV10": {"on_each_member's_sign": {"agree": 3, "disagree": 0}, "on_each_pair's_order": {"agree": 3, "disagree": 0}, "mean_difference": -0.03, "mean_absolute_difference_as_percent_of_the_mean_size": 1.4, "mean_absolute_difference_in_changes_between_members_as_percent_of_their_mean_size": 35.0}}}, {"quantity": "the polar phase's d33 with its plane clamped, in pm/V", "methods_and_checks": ["DFT, for one domain at 0 K, from structures that the learned potential PET-MAD proposed. Each functional has its own relaxations. Signs are for an axis along the polarisation, as counted from the fluorite structure. This quantity wasn't checked against measurements in HfO2 or ZrO2."], "members": [{"member": "n = 0 (Hf32O64)", "r²SCAN+rVV10": -5.47, "r²SCAN": -5.44, "PBEsol": -5.57, "LDA": -5.54}, {"member": "n = 1 (Hf32O63)", "r²SCAN+rVV10": -6.0, "r²SCAN": -5.86, "PBEsol": -6.12, "LDA": -6.21}, {"member": "n = 2 (Hf32O62)", "r²SCAN+rVV10": -6.61, "r²SCAN": -6.29, "PBEsol": -6.76, "LDA": -7.07}], "agreement": {"margin": 0.05, "all methods": {"on_each_member's_sign": {"agree": 3, "disagree": 0}, "on_each_pair's_order": {"agree": 3, "disagree": 0}}, "r²SCAN against r²SCAN+rVV10": {"on_each_member's_sign": {"agree": 3, "disagree": 0}, "on_each_pair's_order": {"agree": 3, "disagree": 0}, "mean_difference": 0.163, "mean_absolute_difference_as_percent_of_the_mean_size": 2.7, "mean_absolute_difference_in_changes_between_members_as_percent_of_their_mean_size": 25.4}, "PBEsol against r²SCAN+rVV10": {"on_each_member's_sign": {"agree": 3, "disagree": 0}, "on_each_pair's_order": {"agree": 3, "disagree": 0}, "mean_difference": -0.123, "mean_absolute_difference_as_percent_of_the_mean_size": 2.0, "mean_absolute_difference_in_changes_between_members_as_percent_of_their_mean_size": 4.4}, "LDA against r²SCAN+rVV10": {"on_each_member's_sign": {"agree": 3, "disagree": 0}, "on_each_pair's_order": {"agree": 3, "disagree": 0}, "mean_difference": -0.247, "mean_absolute_difference_as_percent_of_the_mean_size": 4.1, "mean_absolute_difference_in_changes_between_members_as_percent_of_their_mean_size": 34.2}}}, {"quantity": "the monoclinic phase's static permittivity normal to the film, with its long axis (when stress-free) in the film's plane and its twofold axis in the film's plane", "methods_and_checks": ["DFT, for one domain at 0 K, from structures that the learned potential PET-MAD proposed. Each functional has its own relaxations. Against measurements, the static permittivity of stress-free cells in r²SCAN+rVV10 had errors of −31 to +145% (8 values) in HfO2 and its alloys and −11 to +27% (6 values) in ZrO2 and its alloys."], "members": [{"member": "n = 0 (Hf32O64)", "r²SCAN+rVV10": 19.7, "r²SCAN": 20.2, "PBEsol": 20.9, "LDA": 20.0}, {"member": "n = 1 (Hf32O63)", "r²SCAN+rVV10": 19.8, "r²SCAN": 20.2, "PBEsol": 21.0, "LDA": 20.2}, {"member": "n = 2 (Hf32O62)", "r²SCAN+rVV10": 20.0, "r²SCAN": 20.4, "PBEsol": 21.3, "LDA": 20.6}], "agreement": {"margin": 0.2, "all methods": {"on_each_member's_sign": {"agree": 3, "disagree": 0}, "on_each_pair's_order": {"agree": 0, "disagree": 0, "too_close_to_tell": 3}}, "r²SCAN against r²SCAN+rVV10": {"on_each_member's_sign": {"agree": 3, "disagree": 0}, "on_each_pair's_order": {"agree": 0, "disagree": 0, "too_close_to_tell": 3}, "mean_difference": 0.433, "mean_absolute_difference_as_percent_of_the_mean_size": 2.2, "mean_absolute_difference_in_changes_between_members_as_percent_of_their_mean_size": 33.3}, "PBEsol against r²SCAN+rVV10": {"on_each_member's_sign": {"agree": 3, "disagree": 0}, "on_each_pair's_order": {"agree": 1, "disagree": 0, "too_close_to_tell": 2}, "mean_difference": 1.23, "mean_absolute_difference_as_percent_of_the_mean_size": 6.2, "mean_absolute_difference_in_changes_between_members_as_percent_of_their_mean_size": 33.3}, "LDA against r²SCAN+rVV10": {"on_each_member's_sign": {"agree": 3, "disagree": 0}, "on_each_pair's_order": {"agree": 1, "disagree": 0, "too_close_to_tell": 2}, "mean_difference": 0.433, "mean_absolute_difference_as_percent_of_the_mean_size": 2.2, "mean_absolute_difference_in_changes_between_members_as_percent_of_their_mean_size": 100.0}}}]}